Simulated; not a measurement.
{"formula": "MgVB3", "space_group": "Cmcm", "property": "electric field gradients and quadrupole couplings", "method": {"name": "r²SCAN", "program": "dft", "known_error": "In our tests on 74 crystals, 83 quadrupole couplings of various elements lay typically 10% from the measured ones, and within 25% four times in five, though small ones can be far off."}, "notes": ["The gradients are for atoms at rest. Vzz is the tensor's principal value of largest size. A coupling is the size of eQVzz/h, for the isotope's tabulated quadrupole moment Q (Stone, IAEA, INDC(NDS)-0833, 2021). A site's number counts its element's sites in the structure's order."], "caution": "Some of these results are doubtful; see the notes after them.", "structure": {"cell": {"a": 3.127, "b": 19.873, "c": 3.008}, "sites": [["Mg", "4c", 0, 0.1978, 0.25], ["V", "4c", 0, 0.9377, 0.25], ["B", "4c", 0, 0.351, 0.25], ["B", "4c", 0, 0.5216, 0.25], ["B", "4c", 0, 0.6089, 0.25]], "relaxed_in": "r²SCAN", "starting_structure": "a calculated one from the Alexandria database"}, "values": {"sites": {"Mg": {"Vzz_1e21_V_per_m2": -0.44, "asymmetry": 0.41, "isotope": "25Mg", "quadrupole_coupling_size_MHz": 2.11, "highest_NQR_line_MHz": 0.615}, "V": {"Vzz_1e21_V_per_m2": 2.91, "asymmetry": 0.82, "isotope": "51V", "quadrupole_coupling_size_MHz": 3.66, "highest_NQR_line_MHz": 0.728}, "B1": {"Vzz_1e21_V_per_m2": -0.96, "asymmetry": 0.3, "Vzz_axis": "along c", "isotope": "11B", "quadrupole_coupling_size_MHz": 0.945, "highest_NQR_line_MHz": 0.479}, "B2": {"Vzz_1e21_V_per_m2": 0.32, "asymmetry": 0.23, "Vzz_axis": "along a", "isotope": "11B", "quadrupole_coupling_size_MHz": 0.319, "highest_NQR_line_MHz": 0.161}, "B3": {"Vzz_1e21_V_per_m2": 0.79, "asymmetry": 0.63, "Vzz_axis": "along a", "isotope": "11B", "quadrupole_coupling_size_MHz": 0.774, "highest_NQR_line_MHz": 0.412}}}, "ground_state": {"method": "r²SCAN", "program": "dft", "energy_above_hull_meV_per_atom": 94, "magnetic_order": "none"}, "notes_on_the_results": {"notes": ["By Löwdin's projections, B1's p orbital along the axis of Vzz holds 0.98 electrons, and the two across it 1.07 each on average; B2's p orbital along the axis of Vzz holds 0.92 electrons, and the two across it 0.87 each on average; B3's p orbital along the axis of Vzz holds 0.92 electrons, and the two across it 0.93 each on average. These counts move charge from anions to cations, so they compare only between sites with like neighbours, and to about 0.03 electron. In our tests an imbalance of under 0.2 electron followed the gradient poorly.", "At Mg and V, a coarser mesh of k-points may change the gradient by up to a quarter, or by 0.04 × 10²¹ V/m² where it is small.", "Where the asymmetry is near 1, Vzz's sign and axis say little."]}, "run_times": {"this_property": ["r²SCAN single point with electric field gradients, 2 runs (10 atoms): 8 s (1,920 k-points) and 15 s (4,104 k-points) on 16 vCPUs (AMD EPYC).", "r²SCAN single point (10 atoms, 960 k-points): 22 s on 4 vCPUs (AMD EPYC).", "Together these used 7.6 vCPU-minutes."]}}